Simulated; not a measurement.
{"formula": "ThTe3", "space_group": "P2_1/m", "property": "lattice thermal conductivity", "of": {"temperature_K": 600}, "method": {"name": "the phonons' Boltzmann equation with three-phonon, four-phonon and isotope scattering, and wave-like tunnelling between branches, on forces from r²SCAN+rVV10", "program": "The DFT code, phono3py 4.13 and FourPhonon 1.3, with our own scripts for the force constants", "known_error": "In our test of r²SCAN+rVV10 near 300 K on 14 crystals of layers or chains, and none of molecules, it was typically a factor of 1.4 from the measured value, and mostly too high."}, "notes": ["The conductivity is a mean over directions, for the perfect lattice as it is at 0 K, whether or not that survives to this temperature.", "The force constants were fitted to the forces in 178 randomly displaced supercells, with Born charges found by perturbation theory with r²SCAN.", "Across weak bonds the value is the least sure: in three layered crystals, other random supercells moved it by 11 to 24%, and the ratio of the best direction to the worst by up to 37%.", "The strongest bonds set the cubic forces' share, which says little of a loosely held atom.", "The carriers' medians are weighted by the heat that each mode carries, and that of the free path needn't be the product of the other two. These medians follow whichever modes still carry the heat, so more scattering can raise them.", "The carriers' speed along a direction is only its part that way, and the figures that name no direction are of the mean.", "Branches are counted from the lowest at each wavevector.", "The phonons' mesh has 1,309 wavevectors, and a listed mode's share of the heat is that of all its equivalent wavevectors together. The modes nearest Γ also stand for the longer waves that the mesh misses, so their shares, and those of the lowest frequencies, depend on the mesh. The four-phonon rates are sampled at random, so the lifetime and share of a mode that is scattered mostly that way can be far off.", "Tunnelling between branches is in the conductivity, and is left out of the shares of the heat and of the medians.", "An element's sites are numbered in the order in which the structure lists them.", "Wavevectors q are in the reciprocal axes of the conventional cell.", "The vibrations are calculated without spin–orbit coupling, which can shift them with such heavy atoms.", "The remaining notes are on the crystal's structure and ground state.", "Without spin–orbit coupling, a narrow gap in r²SCAN+rVV10 of a compound of Sb, Te, Hg or Tl can be too wide as well as too narrow.", "With spin–orbit coupling a gap in r²SCAN+rVV10 is usually too narrow, so it needn't be nearer the real one than the gap without."], "caution": "Some of these results are doubtful; see the notes after them.", "structure": {"cell": {"a": 6.216, "b": 4.414, "c": 10.506, "beta": 97.71}, "sites": [["Th", "2e", 0.2148, 0.25, 0.341], ["Te", "2e", 0.0549, 0.25, 0.8314], ["Te", "2e", 0.6137, 0.25, 0.8437], ["Te", "2e", 0.7351, 0.25, 0.4367]], "relaxed_in": "r²SCAN+rVV10", "starting_structure": "a calculated one from the Materials Project"}, "values": {"conductivity_W_per_m_K": 0.85, "conductivity_by_axis_W_per_m_K": {"a": 0.99, "b": 1.3, "c": 0.28}, "principal_conductivities_W_per_m_K": [0.27, 0.99, 1.3], "isotopically_pure_conductivity_W_per_m_K": 0.85, "conductivity_in_100_nm_grains_W_per_m_K": 0.68, "conductivity_by_axis_within_one_100_nm_grain_W_per_m_K": {"a": 0.84, "b": 1.0, "c": 0.2}, "frequency_below_which_heat_is_carried_in_100_nm_grains_cm-1": {"50%": 31, "90%": 85}, "percent_of_heat_by_the_lowest_three_branches_in_100_nm_grains": 66, "lattice_thermal_diffusivity_mm2_per_s": 0.74, "isochoric_heat_capacity_MJ_per_m3_K": 1.15, "heat_carriers": {"median_free_path_nm": 13, "median_speed_km_per_s": 1.3, "median_lifetime_ps": 9.0, "percent_of_heat_capacity_that_carries_half_the_heat": 1.7}, "heat_carriers_along_the_best_direction": {"median_speed_km_per_s": 1.2, "median_lifetime_ps": 9.0, "percent_of_heat_capacity_that_carries_half_the_heat": 1.1}, "heat_carriers_along_the_worst_direction": {"median_speed_km_per_s": 0.91, "median_lifetime_ps": 29, "percent_of_heat_capacity_that_carries_half_the_heat": 0.12}, "frequency_below_which_heat_is_carried_cm-1": {"50%": 27, "90%": 68}, "percent_of_heat_by_frequency_cm-1": {"0 to 20": 39, "20 to 40": 32, "40 to 60": 16, "60 to 80": 4, "80 to 100": 3, "100 to 120": 2, "over 120": 4}, "percent_of_heat_by_branch": {"1": 22, "2": 26, "3": 24, "4": 4, "5": 4, "6": 3, "7 to 24": 16}, "modes_that_carry_the_most_heat": [{"branch": 3, "at": "q = (0, 1/17, 0)", "equivalent_wavevectors": 2, "frequency_cm-1": 14, "speed_km_per_s": 3.0, "lifetime_ps": 100, "percent_of_heat": 4.9}, {"branch": 3, "at": "q = (0, 1/17, 1/7)", "equivalent_wavevectors": 4, "frequency_cm-1": 16, "speed_km_per_s": 2.6, "lifetime_ps": 29, "percent_of_heat": 1.8}, {"branch": 3, "at": "q = (1/11, 1/17, 0)", "equivalent_wavevectors": 4, "frequency_cm-1": 18, "speed_km_per_s": 2.6, "lifetime_ps": 27, "percent_of_heat": 1.7}, {"branch": 2, "at": "q = (1/11, 0, 0)", "equivalent_wavevectors": 2, "frequency_cm-1": 7, "speed_km_per_s": 1.3, "lifetime_ps": 160, "percent_of_heat": 1.7}, {"branch": 1, "at": "q = (0, 1/17, 1/7)", "equivalent_wavevectors": 4, "frequency_cm-1": 8, "speed_km_per_s": 1.2, "lifetime_ps": 100, "percent_of_heat": 1.4}, {"branch": 3, "at": "q = (1/11, 1/17, −1/7)", "equivalent_wavevectors": 4, "frequency_cm-1": 19, "speed_km_per_s": 2.4, "lifetime_ps": 23, "percent_of_heat": 1.1}, {"branch": 2, "at": "q = (0, 1/17, 1/7)", "equivalent_wavevectors": 4, "frequency_cm-1": 9, "speed_km_per_s": 1.4, "lifetime_ps": 62, "percent_of_heat": 1.0}, {"branch": 1, "at": "q = (0, 1/17, 0)", "equivalent_wavevectors": 2, "frequency_cm-1": 6, "speed_km_per_s": 1.4, "lifetime_ps": 100, "percent_of_heat": 1.0}], "heat_capacity_weighted_anharmonic_linewidth_percent_of_frequency": 4.2, "that_linewidth_without_four_phonon_scattering_percent": 2.5, "cubic_forces_at_classical_thermal_displacements_percent_of_harmonic": 28, "four_phonon_percent_of_heat_carrying_phonons_scattering": 25, "tunnelling_percent_of_conductivity": 8}, "ground_state": {"method": "r²SCAN+rVV10", "program": "dft", "energy_above_hull_meV_per_atom": 0, "magnetic_order": "none"}, "notes_on_the_results": {"notes": ["The direction of the lowest principal value lies 1° from the normal to a and b.", "The conductivity would be 48% higher without four-phonon scattering, and 2% lower in the relaxation-time approximation.", "Our own correction for the longest sound waves, which phono3py's mesh samples poorly, gives 9% of the conductivity.", "The grains' walls are taken to scatter every phonon. The conductivity in grains includes 0.07 W/(m K) of tunnelling, which was calculated again with the walls' scattering added to the modes' widths. The values by axis within one grain include tunnelling.", "Tunnelling isn't calculated again for the mean values without four-phonon scattering and with one isotope of each element, but is held at 0.07 W/(m K).", "By the fitted force constants, the lowest optical mode at Γ is 31 cm⁻¹, with 95% of its kinetic energy on Te (51% on Te2 and 42% on Te1); and the lowest mode of the waves that double the cell, at q = (0, 0, 1/2), is 12 cm⁻¹, moving the atoms mostly along a, with 60% of its kinetic energy on Te (22% on Te3 and 19% on Te1) and 40% on Th. Under 40 cm⁻¹ the fit can be off by tens of cm⁻¹, and can hide a weak instability. A mode can be low because its atoms are heavy, so these shares needn't show which atom is held most loosely.", "At 600 K its phonons are strongly damped. Heat then also shifts their frequencies, which is left out, and can change the value by a third or more.", "A separate calculation of its harmonic spectrum, by frozen waves, found no imaginary mode at its own wavevectors."]}, "run_times": {"this_property": ["Drawing of randomly displaced supercells: 1 s on 4 vCPUs (Intel Xeon).", "r²SCAN+rVV10 single point, 182 runs: from 10 s (24 atoms, 12 k-points) to 48 s (40 atoms, 24 k-points) on 16 vCPUs, summing to 75 min.", "r²SCAN DFPT permittivity and Born charges with their ground state (8 atoms, 144 k-points, 540-point k-mesh for the density and further k-points of its own for the field's response): 3.0 min on 16 vCPUs (AMD EPYC).", "phono3py and FourPhonon, phonon Boltzmann transport with three-phonon scattering and randomly sampled four-phonon processes, after a fit of force constants to given forces (8 atoms, 1,309 three-phonon q-points): 4.5 min on 16 vCPUs (Intel Xeon).", "Together these used 22 vCPU-hours."]}}